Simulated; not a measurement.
{"formula": "RbMgH3", "space_group": "P6_3/mmc", "property": "electronic permittivity and Born charges", "method": {"name": "HSE06 perturbation theory, with the ions held, on the structure from r²SCAN", "program": "dft", "known_error": "In our tests of HSE06 on 19 crystals without moments, the electronic permittivity was typically 2% from the measured one, and at worst 35% too low."}, "notes": ["The indices and the reflectance, at normal incidence, hold well below the gap and above the vibrations, and the polarisability is by Clausius and Mossotti's relation. A single permittivity is a mean over directions, and the single index and the reflectance follow from the mean electronic permittivity. The principal indices are listed lowest first, and the birefringence is their spread.", "Tensors have x along a and y in the plane of a and b, and a Born tensor is that of the atom at its site's listed position, with a row for each direction of the field. An element's sites are numbered in the structure's order.", "The structure's stability wasn't tested in HSE06.", "The remaining notes are on the crystal's structure and ground state.", "The gap in r²SCAN is typically 20 to 30% too narrow, by our tests."], "structure": {"cell": {"a": 5.885, "c": 14.271}, "sites": [["Rb", "2b", 0, 0, 0.25], ["Rb", "4f", "1/3", "2/3", 0.0956], ["Mg", "2a", 0, 0, 0], ["Mg", "4f", "1/3", "2/3", 0.654], ["H", "6h", 0.5239, 0.0478, 0.25], ["H", "12k", 0.166, 0.332, 0.5798]], "relaxed_in": "r²SCAN", "starting_structure": "a calculated one from the Materials Project"}, "values": {"electronic_permittivity": 3.32, "refractive_index": 1.82, "principal_refractive_indices": [1.819, 1.819, 1.825], "birefringence": 0.006, "reflectance_below_the_gap": 0.085, "electronic_polarisability_Å3_per_formula_unit": 7.42, "electronic_permittivity_tensor": [[3.31, 0, 0], [0, 3.31, 0], [0, 0, 3.33]], "born_charges_e": [{"site": "Rb1", "mean": 1.04, "tensor": [[1.06, 0, 0], [0, 1.06, 0], [0, 0, 0.99]]}, {"site": "Rb2", "mean": 1.04, "tensor": [[1.05, 0, 0], [0, 1.05, 0], [0, 0, 1.03]]}, {"site": "Mg1", "mean": 2.02, "tensor": [[2.06, 0, 0], [0, 2.06, 0], [0, 0, 1.95]]}, {"site": "Mg2", "mean": 1.78, "tensor": [[1.7, 0, 0], [0, 1.7, 0], [0, 0, 1.94]]}, {"site": "H1", "mean": -0.93, "tensor": [[-0.8, 0, 0], [0, -0.94, 0], [0, 0, -1.05]]}, {"site": "H2", "mean": -0.99, "tensor": [[-0.82, 0, 0], [0, -1.19, -0.21], [0, -0.21, -0.96]]}]}, "ground_state": {"method": "r²SCAN", "program": "dft", "energy_above_hull_meV_per_atom": 0, "magnetic_order": "none"}, "run_times": {"this_property": ["HSE06 single point (30 atoms, 9 k-points): 10 s on 16 vCPUs (AMD EPYC).", "HSE06 DFPT permittivity and Born charges with their ground state (30 atoms, 9 k-points, further k-points of its own for the field's response): 43 s on 16 vCPUs (AMD EPYC).", "Together these used 14 vCPU-minutes."]}}